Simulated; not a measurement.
{"formula": "Hg2ZnTe3", "space_group": "Cc", "property": "refractive index and optical absorption", "method": {"name": "r²SCAN+rVV10 by independent particles, moved to HSE06's gap, without excitons, local fields, phonons or spin–orbit coupling", "program": "dft", "known_error": "In our test on PbTe, whose gap spin–orbit coupling nearly closes, this method falsely made it a solar cell of 28% efficiency."}, "notes": ["The remaining notes are on the crystal's structure and ground state.", "With spin–orbit coupling a gap in r²SCAN+rVV10 is usually too narrow, so it needn't be nearer the real one than the gap without."], "caution": "Some of these results are doubtful; see the notes after them.", "structure": {"cell": {"a": 7.79, "b": 13.539, "c": 7.785, "beta": 109.25}, "sites": [["Hg", "4a", 0, 0.0847, 0], ["Hg", "4a", 0.0037, 0.2551, 0.4996], ["Zn", "4a", 0.0009, 0.42, 0.9984], ["Te", "4a", 0.1163, 0.4261, 0.3588], ["Te", "4a", 0.1212, 0.2603, 0.8824], ["Te", "4a", 0.1428, 0.0846, 0.3833]], "relaxed_in": "r²SCAN+rVV10", "starting_structure": "a calculated one from the Alexandria database"}, "values": {"refractive_index_at_long_wavelengths": 3.26, "electronic_permittivity": 10.6, "refractive_index_at_589_nm": 3.68, "refractive_index_at_589_nm_by_polarisation": {"at 33° from a": 3.64, "along b": 3.68, "at 52° from c": 3.74}, "birefringence_at_long_wavelengths": 0.035, "birefringence_at_589_nm": 0.103, "abbe_number": null, "onset_of_direct_absorption_at_1_per_μm_eV": 0.71, "onset_above_band_gap_eV": 0.05, "onset_of_direct_absorption_at_10_per_μm_eV": 2.03, "direct_absorption_at_589_nm_per_μm": 11, "efficiency_of_an_ideal_solar_cell_0.5_μm_thick_by_direct_absorption_percent": 20.7}, "ground_state": {"method": "r²SCAN+rVV10", "program": "dft", "energy_above_hull_meV_per_atom": 5, "magnetic_order": "none"}, "notes_on_the_results": {"notes": ["Spin–orbit coupling takes much of HSE06's gap, so this spectrum, which lacks it, may be far from the real one.", "Every transition is moved up by 0.45 eV, which makes the least direct gap 0.66 eV, as in HSE06. That is also its band gap.", "The transition across r²SCAN+rVV10's least direct gap, at Γ, is allowed: its Kane energy 2|p|²/m is 11.97 eV, as a mean over polarisations. That is summed over the 3 transitions within about 0.03 eV of the lowest.", "The polarisations' onsets lie close together: their spread, from where one reaches 1 per μm to where all do, is 0.03 eV.", "Up to 8 eV, the mean ε₂, smoothed, has peaks of 12 at 2.7 eV, 10 at 5.0 eV and 9.0 at 6.6 eV.", "Light of 589 nm lies above the direct gap, so the index there is the real part of a complex one, which we haven't tested and which can change fast with the wavelength. The mean index rises by 0.6112 from 656 to 486 nm, for an Abbe number of 4.4, which doesn't count, since the crystal absorbs at or near those wavelengths.", "Sunlight (AM1.5G) offers 61.1 mA/cm² above the band gap of 0.66 eV, of which a film 500 nm thick on a mirror, with no reflection at its front, absorbs 58.5. With only the radiative loss of a perfect absorber with that gap, a film's efficiency would be 20.7%. That is as uncertain as the absorption near the edge.", "The shift exceeds the gap that it corrects, so the strength of the absorption near the edge is uncertain.", "Spin–orbit coupling, which is left out, narrows the least direct gap by 0.30 eV, and may move the onsets by as much. A solar cell's efficiency could be far from this one.", "Spin–orbit coupling may invert these bands, which would make this spectrum's edge false.", "The onsets share the error of HSE06's gap. In our tests on 27 semiconductors to which it gave under 1 eV, HSE06 missed the measured gap by 0.2 eV on average.", "The remaining notes are on the crystal's structure and ground state.", "In r²SCAN+rVV10, a gap as narrow as this crystal's is often half the real one, or less."]}, "run_times": {"this_property": ["HSE06 single point (12 atoms, 36 k-points): 19 s on 16 vCPUs (AMD EPYC).", "HSE06 single point with band energies (12 atoms, 36 k-points, bands at 5 k-points): 2.1 min on 16 vCPUs (Intel Xeon).", "r²SCAN+rVV10 single point with independent-particle optics, 2 runs (12 atoms, 100 k-points): 32 s (1 k-point for the optics, 17 empty bands) and 14 min (68 empty bands) on 16 vCPUs (AMD EPYC).", "Together these used 4.5 vCPU-hours."]}}